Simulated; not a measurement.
{"conductor": "Cu (fcc)", "boundary": "Σ7 (321)[-111] symmetric tilt boundary", "disorientation_deg": 38.2, "guest": "C", "series": ["The resistance that guests add to the Σ7 (321)[-111] symmetric tilt boundary of Cu (fcc)", "The resistance that C adds to conductors' grain boundaries"], "method": "Landauer transmission at zero bias between two semi-infinite perfect crystals, from plane-wave PAW DFT in our DFT code, in r²SCAN, PBEsol and LAK (the meta-GGA of Lebeda, Aschebrock and Kümmel), all on one structure. The junction's potential comes from a slab of 100 atoms, with about 15 Å or more of each crystal, k-points that span 38 Å or more, a Gaussian smearing of 0.1 eV and no search for lower electronic states. Each crystal's potential comes from a bulk run of its own. The plane waves fade out smoothly around 450 eV in r²SCAN, 390 eV in PBEsol and 570 eV in LAK. The conductance per area, G, is averaged over the electrons' energies at 300 K, with the atoms at rest, and is summed over 635 inequivalent k-points in r²SCAN, which the program refined. With G₁ and G₂ the perfect crystals' ballistic conductances, the specific resistance is 1/G − (1/G₁ + 1/G₂)/2, a formula that takes the arriving electrons' directions to be randomised. 1 fΩ m² is 10⁻¹⁵ Ω m². Those sizes and methods are of the cell with 4.18 guests per nm². The clean boundary has the same cutoffs, in its own repeat.", "structure_found_by": "The clean boundary is flat, ordered and at 0 K. 1,609 trials on interatomic potentials, ranked by the learned potential PET-MAD, proposed its forms. r²SCAN relaxed the best in a periodic bicrystal, whose boundaries are about 12 Å apart, and this is the lowest that ended soundly, or the simplest that ties with it. It was then set between two perfect crystals at r²SCAN's lattice, which were held at the offset of that bicrystal's grains, and r²SCAN relaxed the 18 Å between them again, in a slab with about 7 Å or more of each. At 1.05 guests per nm², a learned potential proposed the guest's sites, r²SCAN relaxed 6 of them, and the lowest sound one was taken. Each denser cell starts from that site in a smaller repeat, with no new search, so it needn't be the lowest form at its coverage, and whether it would form wasn't calculated. Every cell was relaxed as a bicrystal with guests at one of its two boundaries, whose grains could part and slide, and then between perfect crystals as the clean one was. The guests are an ordered array, and not a random one. The dilute guest had no moment over 0.1 μB, so no cell has spin.", "tests": "On 15 ordered grain boundaries in 11 conductors, 25 Å of each crystal in the slab changed the resistance by at most 0.5%. Relaxing a region about 10 Å thicker around each of those boundaries changed its resistance by at most 2%. As a second code, SIESTA with TBtrans repeated 200 of our smaller ordered boundaries in PBEsol, on the same structures and by the same formula. Of those, 95 had a guest, and 183 were drawn at random. It gave no result on 2 more. Our DFT code's whole resistance differed from SIESTA's by a median 1.3%, and by at most 20%. In seven null tests, in which the guest was the host's own atom in a shaken supercell, the resistance came within 1.5% of the clean boundary's, and our margin for a real change is twice that. Without the refined run, what the guests add in the main method moved by a median 0.2% of the clean boundary's resistance, and by at most 3%, in 51 cells of 19 cases. A null test at copper's coherent twin was then 3.6% off, so without that run the margin is 7% at a boundary that reflects under a tenth.", "lab_check": "We found no usable measurement of what a known amount of an impurity adds to a boundary's resistance. On elemental metals' clean boundaries this method missed its lab check, as in earlier studies, since real polycrystals resisted up to several times as much.", "the_dilute_site": {"about": "In r²SCAN, PBEsol and RPBE, on r²SCAN's structures, scaled to each method's lattice, at a fixed length and at 0 K. A negative energy favours the boundary over the guest's lowest site in the bulk. In 20 tests, twice the area moved such an energy by about 0.04 eV on average (3 to 6% of the mean size), and by 0.2 eV at most. The lab check above isn't of these energies.", "sort": "an added atom", "distance_from_the_boundary's_plane_A": 0.72, "segregation_energy_eV": {"r²SCAN": -0.7, "PBEsol": -0.74, "RPBE": -0.46}}, "by_coverage": [{"guests_per_nm2": 1.05, "guests'_spacing_along_their_rows_and_between_those_A": [9.1, 10.4], "doubts": ["Some of these results are doubtful; see the notes after them."], "results": {"r²SCAN": {"specific_resistance_fOhm_m2": 0.272, "conductance_per_fOhm_m2": 0.8729, "perfect_crystal's_ballistic_conductance_per_fOhm_m2": 1.14, "percent_of_channels_reflected": 23.8, "program's_estimate_of_the_k_sum's_error_in_the_conductance_percent": 0.6}, "PBEsol": {"specific_resistance_fOhm_m2": 0.268, "conductance_per_fOhm_m2": 0.8764, "perfect_crystal's_ballistic_conductance_per_fOhm_m2": 1.15, "percent_of_channels_reflected": 23.5, "program's_estimate_of_the_k_sum's_error_in_the_conductance_percent": 0.6}, "LAK": {"specific_resistance_fOhm_m2": 0.282, "conductance_per_fOhm_m2": 0.8634, "perfect_crystal's_ballistic_conductance_per_fOhm_m2": 1.14, "percent_of_channels_reflected": 24.4, "program's_estimate_of_the_k_sum's_error_in_the_conductance_percent": 0.6}}, "clean_boundary's_specific_resistance_fOhm_m2": {"r²SCAN": 0.157, "PBEsol": 0.155, "LAK": 0.162}, "added_resistance_fOhm_m2": {"r²SCAN": 0.116, "PBEsol": 0.113, "LAK": 0.12}, "added_as_percent_of_the_clean": {"r²SCAN": 74, "PBEsol": 73, "LAK": 74}, "agreement": "All 3 methods with a value have it raise the resistance, by 73% to 74%.", "in_r²SCAN": {"guest's_neighbours_within_1.25_times_its_shortest_bonds_A": {"Cu": [1.99, 1.99, 1.99, 2.04, 2.11, 2.12, 2.18]}, "widening_over_the_clean_boundary_A": 0.02, "grains'_slide_from_the_start_A": 0.04, "largest_change_in_a_distance_under_3.5_A_from_the_start_A": 0.03, "guest's_Bader_charge_e": -1.01}, "notes_on_the_results": {"doubts": ["In r²SCAN and PBEsol and LAK this cell or the clean one lacks the second, refined self-consistent run, so their difference is less sure."]}}, {"guests_per_nm2": 4.18, "guests'_spacing_along_their_rows_and_between_those_A": [4.4, 5.5], "doubts": ["Some of these results are doubtful; see the notes after them."], "results": {"r²SCAN": {"specific_resistance_fOhm_m2": 0.543, "conductance_per_fOhm_m2": 0.7053, "perfect_crystal's_ballistic_conductance_per_fOhm_m2": 1.14, "percent_of_channels_reflected": 38.3, "program's_estimate_of_the_k_sum's_error_in_the_conductance_percent": 0.5}, "PBEsol": {"specific_resistance_fOhm_m2": 0.532, "conductance_per_fOhm_m2": 0.7111, "perfect_crystal's_ballistic_conductance_per_fOhm_m2": 1.14, "percent_of_channels_reflected": 37.9, "program's_estimate_of_the_k_sum's_error_in_the_conductance_percent": 0.5}, "LAK": {"specific_resistance_fOhm_m2": 0.566, "conductance_per_fOhm_m2": 0.6927, "perfect_crystal's_ballistic_conductance_per_fOhm_m2": 1.14, "percent_of_channels_reflected": 39.2, "program's_estimate_of_the_k_sum's_error_in_the_conductance_percent": 0.5}}, "clean_boundary's_specific_resistance_fOhm_m2": {"r²SCAN": 0.157, "PBEsol": 0.155, "LAK": 0.162}, "added_resistance_fOhm_m2": {"r²SCAN": 0.386, "PBEsol": 0.377, "LAK": 0.404}, "added_as_percent_of_the_clean": {"r²SCAN": 246, "PBEsol": 243, "LAK": 249}, "agreement": "All 3 methods with a value have it raise the resistance, by 243% to 249%.", "in_r²SCAN": {"guest's_neighbours_within_1.25_times_its_shortest_bonds_A": {"Cu": [2.01, 2.02, 2.06, 2.06, 2.1, 2.13, 2.17, 2.35]}, "widening_over_the_clean_boundary_A": 0.07, "grains'_slide_from_the_start_A": 0.26, "largest_change_in_a_distance_under_3.5_A_from_the_start_A": 0.39, "guest's_Bader_charge_e": -1.02}, "notes_on_the_results": {"doubts": ["In r²SCAN and PBEsol and LAK this cell or the clean one lacks the second, refined self-consistent run, so their difference is less sure."]}}], "the_boundary": {"about": "In r²SCAN, for the clean boundary in the periodic bicrystal. A bond joins atoms within 3.05 Å. An atom is disturbed if its neighbours lie, as a root mean square, over a tenth of the shortest bond from their places in either grain.", "lattice_constants_A": [3.576, 3.576, 3.576], "energy_J_m2": 0.951, "excess_volume_A3_per_A2": 0.25, "repeat's_area_A2": 23.9, "the_boundary's_plane_is": "no mirror or glide plane", "disturbed_atoms_per_nm2": 41.8, "net_bonds_missing_per_nm2": 16.7, "shortest_distances_A": {"bicrystal": {"Cu–Cu": 2.31}, "bulk": {"Cu–Cu": 2.53}}}, "structure_at_4.18_guests_per_nm2": {"guest's_place_among_the_atoms_between_counted_from_0": 20, "repeat_in_the_plane_A": [[4.1288, 3.8621, 0.0], [-2.0644, 3.8621, 0.0]], "lower_crystal": {"fills_the_heights_below_A": 3.212, "vectors_A": [[-2.0644, 3.8621, 0.0], [-4.1288, -3.8621, 0.0], [0.0, -2.4828, 0.4778]], "atoms_A": [["Cu", -0.811, 3.98, 6.317]]}, "atoms_between_A": [["Cu", 1.253, 3.431, 3.448], ["Cu", -0.811, 4.808, 3.929], ["Cu", -0.815, 2.326, 4.404], ["Cu", 3.316, 3.711, 4.882], ["Cu", 1.252, 5.093, 5.364], ["Cu", 1.249, 2.606, 5.831], ["Cu", -0.815, 3.98, 6.315], ["Cu", -0.816, 1.504, 6.805], ["Cu", 1.253, 6.759, 7.273], ["Cu", 1.255, 4.259, 7.744], ["Cu", 1.248, 1.77, 8.204], ["Cu", -0.808, 3.144, 8.718], ["Cu", 3.308, 4.559, 9.241], ["Cu", 1.26, 5.932, 9.615], ["Cu", 1.238, 3.409, 10.128], ["Cu", -0.806, 4.831, 10.552], ["Cu", -0.735, 2.376, 11.277], ["Cu", 3.233, 3.653, 11.611], ["Cu", 1.273, 5.083, 11.899], ["Cu", 0.797, 0.948, 12.929], ["C", 2.388, 6.594, 12.99], ["Cu", 0.512, 3.302, 13.319], ["Cu", 0.577, 6.21, 13.9], ["Cu", 2.655, 4.831, 14.091], ["Cu", -1.48, 3.338, 14.891], ["Cu", 0.629, 1.909, 15.334], ["Cu", 0.649, 4.416, 15.69], ["Cu", 2.673, 3.076, 16.258], ["Cu", 2.682, 5.511, 16.707], ["Cu", -1.43, 4.142, 17.222], ["Cu", 0.618, 2.779, 17.676], ["Cu", 0.625, 5.257, 18.134], ["Cu", 2.688, 3.875, 18.643], ["Cu", 2.689, 6.351, 19.115], ["Cu", 0.626, 1.119, 19.591], ["Cu", 0.626, 3.603, 20.063], ["Cu", 0.627, 6.078, 20.54], ["Cu", 2.694, 4.699, 21.029]], "upper_crystal": {"fills_the_heights_above_A": 21.261, "vectors_A": [[2.0644, -3.8621, 0.0], [4.1288, 3.8621, 0.0], [0.0, 2.4828, 0.4778]], "atoms_A": [["Cu", 2.697, 3.872, 18.632]]}}, "run_times": ["r²SCAN relaxation between two leads, in our DFT code (67 atoms): 10 s on one H200.", "r²SCAN relaxation of a bicrystal and its third vector, in our DFT code, 2 runs (200 to 201 atoms): 150 to 350 s each on 32 vCPUs (AMD EPYC 9755, Intel Xeon).", "r²SCAN relaxation between two leads, in our DFT code, 2 runs (68 to 269 atoms): 138 to 1,158 s each on 32 vCPUs (AMD EPYC 9755).", "r²SCAN transmission in our DFT code, 3 runs (99 to 397 atoms): 74 to 413 s each on one H100.", "PBEsol transmission in our DFT code, 3 runs (99 to 397 atoms): 59 to 449 s each on one H100.", "LAK transmission in our DFT code, 3 runs (99 to 397 atoms): 79 to 558 s each on one H100.", "r²SCAN relaxation of a bicrystal and its third vector, in our DFT code, 2 runs (50 to 51 atoms): 54 to 59 s each on 16 vCPUs (AMD EPYC, Intel Xeon 6975P-C)."]}